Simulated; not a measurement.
{"formula": "BeCdSi2P4", "space_group": "I-4", "property": "point defect", "of": {"defect": "O on P's site"}, "method": {"name": "r²SCAN supercell at one k-point, searched from several starting structures in PBEsol, corrected for its size, and set against HSE06's band edges", "program": "VASP 6.6.1, with our DFT code for the band edges and the permittivity, and pydefect 0.10.1 for the correction"}, "notes": ["Charges from +1 to −3 were calculated, in a supercell of 48 atoms whose images lie 10.0 Å apart. There, at one mean-value k-point, away from Γ, VASP relaxed 18 defect structures with PBEsol, and then, with r²SCAN, the best at each charge that the defect held. A relaxation stops, often at its first step in the second functional, once it is predicted to gain under 4 meV more in the first or 8 meV in the second, and that gain is counted. One that runs out of steps may have up to 50 meV left. The size correction (after Kumagai and Oba) uses a static permittivity of 11.1 to 11.3 by axis.", "O₂ is taken as no richer than at 1000 K and 1 bar, and all else is at 0 K.", "The remaining notes are on the crystal's structure and ground state.", "The gap in r²SCAN is typically 20 to 30% too narrow, by our tests."], "caution": "Some of these results are doubtful; see the notes after them.", "values": {"host_band_gap_eV": 2.06, "stable_charges": [1, -1], "further_charges_may_be_stable": true, "transition_levels": [{"charges": "+1/-1", "above_valence_band_eV": 1.15, "below_conduction_band_eV": 0.9}], "formation_energy_with_fermi_level_at_valence_band_top_eV": {"+1": 1.45, "0": 2.66, "-1": 3.76, "-2": 6.39}, "formation_energy_with_fermi_level_in_mid_gap_eV": 2.48, "growth_for_these_energies": {"favours_the_defect": "most", "chemical_potentials_from_elements_at_0_K_eV": {"O": -4.62, "P": -0.11}, "in_equilibrium_with": ["the phases into which the crystal would decompose, in its place", "solid BeSiP₂ from the Materials Project", "solid BeO from the Materials Project", "solid SiP from the Materials Project"]}, "capture_of_a_carrier": {"charge_before": -1, "captures": "hole", "zero_phonon_line_eV": 1.1, "relaxation_energy_eV": 0.55, "mean_phonon_energy_meV": 27, "huang_rhys_factor": 20.1, "classical_barrier_to_nonradiative_capture_eV": 0.14, "emission_peak_if_radiative_eV": 0.56, "emission_width_at_300_K_eV": 0.41}}, "structure": {"cell": {"a": 5.376, "c": 10.466}, "sites": [["Be", "2a", 0, 0, 0], ["Cd", "2c", 0, 0.5, 0.25], ["Si", "2b", 0, 0, 0.5], ["Si", "2d", 0, 0.5, 0.75], ["P", "8g", 0.2257, 0.2668, 0.8856]], "relaxed_in": "r²SCAN", "starting_structure": "a calculated one from the Open Quantum Materials Database"}, "ground_state": {"method": "r²SCAN", "program": "our DFT code", "energy_above_hull_meV_per_atom": 48, "magnetic_order": "none"}, "notes_on_the_results": {"notes": ["Aligned by the mean electrostatic potential, HSE06's valence-band top lies 0.32 eV below r²SCAN's, and its conduction-band bottom 0.10 eV above r²SCAN's, whose gap is 1.64 eV with the supercell's settings. Unless it is said below, a deep level stays put while those edges move, so its depth changes by that edge's shift.", "The level (+1/−1) takes more than one electron at once, but there the charge 0 lies 0.05 eV higher, so near that a negative U isn't shown.", "At a charge of +1, it has 2 Si at 1.73 Å, where P had 1 Be at 2.23 Å, 2 Si at 2.25 to 2.28 Å and 1 Cd at 2.50 Å (of which 1 Be is now 3.58 Å away and 1 Cd is now 2.85 Å away), and lies 0.8 Å off the site. At a charge of −1, it has 1 Be at 1.58 Å, 1 Si at 1.65 Å and 1 Cd at 2.45 Å, where P had 1 Be at 2.23 Å, 2 Si at 2.25 to 2.28 Å and 1 Cd at 2.50 Å (of which 1 Si is now 3.20 Å away), and lies 1.0 Å off the site.", "These energies put the crystal 48 meV per atom above its competing phases of other formulas, so it is taken as level with them, which narrows the chemical potentials' range or fixes them.", "At a charge of −1 the defect can capture a hole from the valence-band top, which frees 1.10 eV. The atoms then move, by 5.5 amu^½ Å in mass-weighted distance, and give 0.55 eV to phonons, so the emission peaks at 0.56 eV. Of that relaxation, 0.03 eV is the correction for the cell's size, mostly for the ions' polarisation beyond it. The motion and its forces are only those within the cell. By the forces that set off that motion, the phonons' mean energy is 27 meV, and so the Huang–Rhys factor is 20. That makes the band 0.29 eV wide at half its height in the cold, and 0.41 eV at 300 K. The two states' parabolas cross 0.14 eV up, which is the classical barrier to capture without light. Any error in HSE06's gap passes into these energies. This capture is at the level (0/−1), 1.10 eV above the valence-band top and 0.96 eV below the conduction-band bottom. That isn't among the levels above, since the state at a charge of 0 misses being stable by 0.05 eV where it comes nearest. In that state, with one unpaired electron and 51% of the atoms' spin on one Si, it has 1 Be at 1.61 Å, 1 Si at 1.67 Å and 1 Cd at 2.45 Å, where P had 1 Be at 2.23 Å, 2 Si at 2.25 to 2.28 Å and 1 Cd at 2.50 Å (of which 1 Si is now 3.25 Å away), and lies 0.8 Å off the site. Stiff modes rule the phonons' mean energy, so the Huang–Rhys factor is a lower bound. In our tests in GaN, this method's emission peaks were 0.15 to 0.9 eV too low.", "With the Fermi level at the valence-band top, the formation energy is 9.32 eV at a charge of −3. By these runs that charge is never stable, and in a larger cell the defect may not keep it.", "At a charge of −2, where it isn't stable, the last carriers may be the band's own, which only so small a cell holds near the defect. Only the nearest neighbours are listed, so longer bonds may be left out."], "on_the_method": {"known_error": "Twenty donors' levels were 0.15 eV from measured ones on average, but the seven deeper than 0.1 eV were 0.4 off and the worst 1.4; formation energies were 0.5 eV off for Schottky and Frenkel pairs, nearly all in halides, and a like calculation of neutral oxygen vacancies was 0.8 eV off."}}, "run_times": {"this_property": ["Our DFT code, r²SCAN single point (8 atoms, 75 k-points): 6 s on 4 vCPUs (Intel Xeon Platinum 8488C).", "Our DFT code, HSE06 single point with band energies (8 atoms, 75 k-points, bands at 3 k-points): 46 s on 16 vCPUs (AMD EPYC).", "Our DFT code, r²SCAN single point with band energies (8 atoms, 128 k-points, bands at 4 k-points): 6 s on 4 vCPUs (AMD EPYC).", "Our DFT code, r²SCAN DFPT Γ-point phonons, permittivity and Born charges with their ground state (8 atoms, 5×5×5 k-mesh, further k-points of its own for the field's response): 25 s on 16 vCPUs (AMD EPYC).", "pydefect, finite-size charge corrections, 20 runs: 2 to 4 s each on 4 vCPUs (AMD EPYC), summing to 49 s.", "Its runs, timed or not, include those on the perfect crystal, and any on an element, but not those behind its hull of competing phases."]}}